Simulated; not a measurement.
{"formula": "LaScGeO5", "space_group": "C2/c", "property": "band gap under pressure", "method": {"name": "r²SCAN, from cells of slightly less and more volume with the shape and atoms relaxed, at 0 K", "program": "dft", "known_error": "In our tests of r²SCAN on nine mostly stiff crystals without moments, the gap's dE/d ln V was on average 1.0 eV from the measured one and its dE/dP 7 meV per GPa, though a soft crystal's error per GPa can be many times that."}, "notes": ["The remaining notes are on the crystal's structure and ground state.", "The gap in r²SCAN is typically 20 to 30% too narrow, by our tests."], "caution": "Some of these results are doubtful; see the notes after them.", "values": {"gap_slope_with_pressure_meV_per_GPa": 18.2, "gap_slope_with_log_volume_eV": -2.08, "least_direct_gap_slope_with_log_volume_eV": -2.08, "hydrostatic_bulk_modulus_GPa": 114}, "structure": {"cell": {"a": 6.872, "b": 9.302, "c": 7.276, "beta": 111.63}, "sites": [["La", "4e", 0, 0.3281, 0.25], ["Sc", "4a", 0, 0, 0], ["Ge", "4e", 0, 0.6785, 0.25], ["O", "4e", 0, 0.087, 0.25], ["O", "8f", 0.1109, 0.2124, 0.6165], ["O", "8f", 0.1757, 0.4372, 0.9249]], "relaxed_in": "r²SCAN", "starting_structure": "a calculated one from the Alexandria database"}, "ground_state": {"method": "r²SCAN", "program": "dft", "energy_above_hull_meV_per_atom": 9, "band_gap_eV": 4.56, "magnetic_order": "none"}, "notes_on_the_results": {"notes": ["With 2% less and more volume (steps of 0.02 in ln V), and the shape and atoms relaxed, the pressure changes by +2.40 and −2.17 GPa, which is a bulk modulus of 114 GPa. Each 1% of volume changes a by 0.47%, b by 0.16% and c by 0.48%, and the angles too.", "The r²SCAN gap changes by +40 meV when squeezed and by −44 meV when stretched, so dE/d ln V is −2.08 eV and dE/dP is 18.2 meV per GPa.", "The gap stays direct, so the least direct gap has nearly the same slope.", "Its elastic constants didn't settle whether the structure is mechanically stable, and these results are for it with its symmetry kept."]}, "run_times": {"this_property": ["r²SCAN relaxation in a fixed cell, 7 runs (16 atoms, 175 k-points): from 14 s (1 step) to 50 s (5 steps) on 16 vCPUs, summing to 3.0 min.", "r²SCAN single point with band energies, 3 runs (16 atoms, bands at 58 k-points): from 10 s (48 k-points) to 13 s (45 k-points) on 16 vCPUs, summing to 33 s.", "Together these used 57 vCPU-minutes."]}}